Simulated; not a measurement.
{"formula": "Y6Rh2Ga", "space_group": "Immm", "property": "orbital make-up of the electronic states", "method": {"name": "r²SCAN, with Löwdin's projections of the states", "program": "our DFT code", "known_error": "In our tests on 61 crystals, our DFT code and VASP agreed within 0.05 eV on a centre and 1 point on a share nine times in ten, but another choice of orbitals often changes a share by 10 to 60% of itself, and typically moves a centre by 0.1 eV, or by 0.3 for an early metal's d and 0.7 for a metal's p."}, "notes": ["Our DFT code projects the states on free atoms' orbitals, made orthogonal by Löwdin's method, and our own script averages over energy, so counts and shares are approximate.", "A shell's centre is the mean energy of the middle 80% of its filled states, over all its element's atoms, and its marks are the means around their 10% and 90% points. Its count includes its share of the bonds, so a formally empty shell has one too.", "Energies are from the Fermi level, and states are counted down to −12 eV, or −17 for Y 4d, Ga 4s and Ga 4p. A shell may have gaps between its marks, so its centre is a mean and needn't be a level. Weight in a distant band can pull a mark far out, and the centre too.", "Densities of states are of both spins, and are converged to about 5%, except beside narrow peaks and in dips. Those at the Fermi level are averaged over about 0.1 eV, so beside a steep edge they take in its tail.", "The rest of the states lies in shells that aren't named, such as most elements' outer s, or in no orbital, as between the atoms. Most metals' empty p shells aren't projected on, so their neighbours' counts and shares take in part of that weight.", "The d shell of Y is wide enough to take in part of the neighbours' states, so its weight in the filled states and at the Fermi level can be too high."], "values": {"filled_shells": {"Y 4d": {"electrons_per_atom": 2.0, "centre_eV": -1.67, "lower_mark_eV": -3.5, "upper_mark_eV": -0.2}, "Rh 4d": {"electrons_per_atom": 8.4, "centre_eV": -2.7, "lower_mark_eV": -3.5, "upper_mark_eV": -1.5}, "Ga 4s": {"electrons_per_atom": 1.2, "centre_eV": -6.18, "lower_mark_eV": -6.8, "upper_mark_eV": -3.6}, "Ga 4p": {"electrons_per_atom": 2.6, "centre_eV": -1.71, "lower_mark_eV": -3.4, "upper_mark_eV": -0.5}}, "states_at_the_fermi_level_per_eV_per_atom": 0.69, "mean_states_per_eV_per_atom_in_ranges_from_the_fermi_level": {"−1.5 to 0 eV": 0.74, "−0.3 to 0 eV": 0.75, "0 to 0.3 eV": 0.72, "0 to 1.5 eV": 1.08}, "shares_at_the_fermi_level_percent": {"Y 4d": 72, "Ga 4p": 5, "Rh 4d": 5, "Ga 4s": 1, "the rest": 17}, "states_at_the_fermi_level_per_eV_per_atom_of_its_element": {"Y 4d": 0.75, "Rh 4d": 0.16, "Ga 4s": 0.032, "Ga 4p": 0.33}}, "structure": {"cell": {"a": 9.353, "b": 9.64, "c": 10.166}, "sites": [["Y", "8l", 0, 0.3053, 0.2388], ["Y", "8m", 0.1915, 0, 0.17], ["Y", "8n", 0.2815, 0.3223, 0], ["Rh", "4g", 0, 0.1675, 0], ["Rh", "4i", 0, 0, 0.3701], ["Ga", "2b", 0, 0.5, 0.5], ["Ga", "2d", 0.5, 0, 0.5]], "relaxed_in": "r²SCAN", "starting_structure": "a calculated one from the Alexandria database"}, "ground_state": {"method": "r²SCAN", "program": "our DFT code", "energy_above_hull_meV_per_atom": 21, "magnetic_order": "none"}, "notes_on_the_results": {"notes": ["Within 1.5 eV of the Fermi level the density of states, per eV and atom and averaged over about 0.1 eV, is highest (1.80) at +1.25 eV. Within 1.5 eV of the Fermi level it is lowest (0.53) at −1.25 eV."]}, "run_times": {"this_property": ["Our DFT code, r²SCAN single point with density of states (18 atoms, 6×6×6 k-mesh, 10×10×10 k-mesh for the density of states): 1.9 min on 16 vCPUs (Intel Xeon)."]}}